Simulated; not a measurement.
{"formula": "Sr3Au6Sn2Si", "space_group": "P-3m1", "property": "band gap", "method": {"name": "HSE06, without phonons or spin–orbit coupling", "program": "dft", "known_error": "In our tests HSE06 closed several narrow gaps, of up to 0.3 eV, and an optical one of 0.75 eV. A zero can also be false where the real crystal has a lower symmetry."}, "structure": {"cell": {"a": 6.529, "c": 8.36}, "sites": [["Sr", "1a", 0, 0, 0], ["Sr", "2d", "1/3", "2/3", 0.3262], ["Au", "6i", 0.1747, 0.8253, 0.6732], ["Sn", "2d", "1/3", "2/3", 0.9181], ["Si", "1b", 0, 0, 0.5]], "relaxed_in": "r²SCAN", "starting_structure": "a calculated one from the Alexandria database"}, "values": {"band_gap_eV": 0.0, "band_gap_with_spin_orbit_eV": null}, "ground_state": {"method": "r²SCAN", "program": "dft", "energy_above_hull_meV_per_atom": 105, "band_gap_eV": 0.0, "band_gap_with_spin_orbit_eV": 0.0, "magnetic_order": "none"}, "notes_on_the_results": {"notes": ["HSE06 with spin–orbit coupling wasn't run, since so plain a metal would have no gap with it either."]}, "run_times": {"this_property": ["HSE06 single point with band energies (12 atoms, 4×4×4 k-mesh, bands at 6 k-points): 39 s on 16 vCPUs (AMD EPYC)."]}}